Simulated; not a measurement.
{"series": "Core levels of the products of the adsorption of SiCl4 on the bare nonpolar faces of hexagonal semiconductors", "what_changes": "the compound", "about": "These values are gathered from the members' own records, and the series may have further members that aren't given here. A pair of members is compared in the methods that have both. The methods disagree on it if two put it in opposite orders, each by more than any stated margin, and it's otherwise too close to tell if one is within that margin. Signs are counted likewise. A percentage is null where the mean size is within the margin. Agreement between methods doesn't show that they're right.", "quantities": [{"quantity": "Si 2p3/2 binding energy from the clean face's vacuum level, in eV", "methods_and_checks": ["Plane-wave PAW DFT in VASP 6.6.1, as the difference of total energies with and without a core hole, corrected on a surface for the hole's periodic images. Each functional takes the same structure, which r²SCAN+rVV10 in our DFT code relaxed, mostly from a learned potential's proposal. Each element's binding energies are tied to one measured line, so the functionals' agreement on their size shows little, and it's their changes between members that test them. The runs have a frozen core, and on our test molecules r²SCAN's 2p shifts of Al, Si, P and S were on average 6 to 7% larger than all-electron PySCF's, by up to 0.6 eV, and some metals' were off by as large a share or more. A small shift whose initial- and final-state parts nearly cancel can be off by a larger one. A member with unlike atoms of an element gives the sort that its note names. Unless the quantity names an element, that atom can be of another element from one member to the next, as the one that binds comes first. Outside metals each face has its own zero, its vacuum level, so a change of binding energy between faces includes that of their potentials, and spectra wouldn't show it as it stands. Members can differ in their site and coverage, and their own records have the known errors."], "members": [{"member": "bare 4H-SiC(11-20)", "note": "2p3/2 of Si in Cl3Si, bonded to 3 Cl, and to C of the surface; its own record has a doubt; its sort is unchecked against measurements. Its energy was slow to settle, probably as electrons drifted into a level that the hole pulls down, so every functional's value may include some or all of that transfer.", "r²SCAN": 108.65, "HSE06": 108.76, "PBEsol": 108.44}, {"member": "bare AlN(10-10)", "note": "2p3/2 of Si in Cl3Si, bonded to 3 Cl, and to N of the surface; its sort is unchecked against measurements", "r²SCAN": 108.29, "HSE06": 108.37, "PBEsol": 108.09}, {"member": "bare GaN(10-10)", "note": "2p3/2 of Si in Cl3Si, bonded to 3 Cl, and to N of the surface; its sort is unchecked against measurements", "r²SCAN": 108.26, "HSE06": 108.32, "PBEsol": 108.07}], "agreement": {"margin": 0.1, "all methods": {"on_each_member's_sign": {"agree": 3, "disagree": 0}, "on_each_pair's_order": {"agree": 2, "disagree": 0, "too_close_to_tell": 1}}, "HSE06 against r²SCAN": {"on_each_member's_sign": {"agree": 3, "disagree": 0}, "on_each_pair's_order": {"agree": 2, "disagree": 0, "too_close_to_tell": 1}, "mean_difference": 0.0833, "mean_absolute_difference_as_percent_of_the_mean_size": 0.1, "mean_absolute_difference_in_changes_between_members_as_percent_of_their_mean_size": 12.8}, "PBEsol against r²SCAN": {"on_each_member's_sign": {"agree": 3, "disagree": 0}, "on_each_pair's_order": {"agree": 2, "disagree": 0, "too_close_to_tell": 1}, "mean_difference": -0.2, "mean_absolute_difference_as_percent_of_the_mean_size": 0.2, "mean_absolute_difference_in_changes_between_members_as_percent_of_their_mean_size": 5.1}}}, {"quantity": "shift from free SiCl4's Si bonded to 4 Cl, in eV", "methods_and_checks": ["Plane-wave PAW DFT in VASP 6.6.1, as the difference of total energies with and without a core hole, corrected on a surface for the hole's periodic images. Each functional takes the same structure, which r²SCAN+rVV10 in our DFT code relaxed, mostly from a learned potential's proposal. Each element's binding energies are tied to one measured line, so the functionals' agreement on their size shows little, and it's their changes between members that test them. The runs have a frozen core, and on our test molecules r²SCAN's 2p shifts of Al, Si, P and S were on average 6 to 7% larger than all-electron PySCF's, by up to 0.6 eV, and some metals' were off by as large a share or more. A small shift whose initial- and final-state parts nearly cancel can be off by a larger one. A member with unlike atoms of an element gives the sort that its note names. Unless the quantity names an element, that atom can be of another element from one member to the next, as the one that binds comes first. Outside metals each face has its own zero, its vacuum level, so a change of binding energy between faces includes that of their potentials, and spectra wouldn't show it as it stands. Members can differ in their site and coverage, and their own records have the known errors."], "members": [{"member": "bare 4H-SiC(11-20)", "note": "2p3/2 of Si in Cl3Si, bonded to 3 Cl, and to C of the surface; counted from free SiCl4's Si bonded to 4 Cl; its own record has a doubt; its sort is unchecked against measurements. Its energy was slow to settle, probably as electrons drifted into a level that the hole pulls down, so every functional's value may include some or all of that transfer.", "r²SCAN": -1.55, "HSE06": -1.52, "PBEsol": -1.55}, {"member": "bare AlN(10-10)", "note": "2p3/2 of Si in Cl3Si, bonded to 3 Cl, and to N of the surface; counted from free SiCl4's Si bonded to 4 Cl; its sort is unchecked against measurements", "r²SCAN": -1.91, "HSE06": -1.91, "PBEsol": -1.9}, {"member": "bare GaN(10-10)", "note": "2p3/2 of Si in Cl3Si, bonded to 3 Cl, and to N of the surface; counted from free SiCl4's Si bonded to 4 Cl; its sort is unchecked against measurements", "r²SCAN": -1.94, "HSE06": -1.96, "PBEsol": -1.91}], "agreement": {"margin": 0.1, "all methods": {"on_each_member's_sign": {"agree": 3, "disagree": 0}, "on_each_pair's_order": {"agree": 2, "disagree": 0, "too_close_to_tell": 1}}, "HSE06 against r²SCAN": {"on_each_member's_sign": {"agree": 3, "disagree": 0}, "on_each_pair's_order": {"agree": 2, "disagree": 0, "too_close_to_tell": 1}, "mean_difference": 0.00333, "mean_absolute_difference_as_percent_of_the_mean_size": 0.9, "mean_absolute_difference_in_changes_between_members_as_percent_of_their_mean_size": 12.8}, "PBEsol against r²SCAN": {"on_each_member's_sign": {"agree": 3, "disagree": 0}, "on_each_pair's_order": {"agree": 2, "disagree": 0, "too_close_to_tell": 1}, "mean_difference": 0.0133, "mean_absolute_difference_as_percent_of_the_mean_size": 0.7, "mean_absolute_difference_in_changes_between_members_as_percent_of_their_mean_size": 7.7}}}, {"quantity": "Cl 2p3/2 binding energy from the clean face's vacuum level, in eV", "methods_and_checks": ["Plane-wave PAW DFT in VASP 6.6.1, as the difference of total energies with and without a core hole, corrected on a surface for the hole's periodic images. Each functional takes the same structure, which r²SCAN+rVV10 in our DFT code relaxed, mostly from a learned potential's proposal. Each element's binding energies are tied to one measured line, so the functionals' agreement on their size shows little, and it's their changes between members that test them. The runs have a frozen core, and on our test molecules r²SCAN's 2p shifts of Al, Si, P and S were on average 6 to 7% larger than all-electron PySCF's, by up to 0.6 eV, and some metals' were off by as large a share or more. A small shift whose initial- and final-state parts nearly cancel can be off by a larger one. A member with unlike atoms of an element gives the sort that its note names. Unless the quantity names an element, that atom can be of another element from one member to the next, as the one that binds comes first. Outside metals each face has its own zero, its vacuum level, so a change of binding energy between faces includes that of their potentials, and spectra wouldn't show it as it stands. Members can differ in their site and coverage, and their own records have the known errors."], "members": [{"member": "bare 4H-SiC(11-20)", "note": "2p3/2 of Cl in Cl3Si, bonded to Si, and to Si of the surface; its sort is unchecked against measurements", "r²SCAN": 206.1, "HSE06": 206.08, "PBEsol": 206.02}, {"member": "bare AlN(10-10)", "note": "2p3/2 of Cl in Cl3Si, bonded to Si, and to Al of the surface; its sort is unchecked against measurements", "r²SCAN": 205.49, "HSE06": 205.45, "PBEsol": 205.44}, {"member": "bare GaN(10-10)", "note": "2p3/2 of Cl in Cl3Si, bonded to Si, and to Ga of the surface; its sort is unchecked against measurements", "r²SCAN": 205.43, "HSE06": 205.4, "PBEsol": 205.39}], "agreement": {"margin": 0.1, "all methods": {"on_each_member's_sign": {"agree": 3, "disagree": 0}, "on_each_pair's_order": {"agree": 2, "disagree": 0, "too_close_to_tell": 1}}, "HSE06 against r²SCAN": {"on_each_member's_sign": {"agree": 3, "disagree": 0}, "on_each_pair's_order": {"agree": 2, "disagree": 0, "too_close_to_tell": 1}, "mean_difference": -0.03, "mean_absolute_difference_as_percent_of_the_mean_size": 0.0, "mean_absolute_difference_in_changes_between_members_as_percent_of_their_mean_size": 3.0}, "PBEsol against r²SCAN": {"on_each_member's_sign": {"agree": 3, "disagree": 0}, "on_each_pair's_order": {"agree": 2, "disagree": 0, "too_close_to_tell": 1}, "mean_difference": -0.0567, "mean_absolute_difference_as_percent_of_the_mean_size": 0.0, "mean_absolute_difference_in_changes_between_members_as_percent_of_their_mean_size": 6.0}}}, {"quantity": "shift from free SiCl4's Cl bonded to Si, in eV", "methods_and_checks": ["Plane-wave PAW DFT in VASP 6.6.1, as the difference of total energies with and without a core hole, corrected on a surface for the hole's periodic images. Each functional takes the same structure, which r²SCAN+rVV10 in our DFT code relaxed, mostly from a learned potential's proposal. Each element's binding energies are tied to one measured line, so the functionals' agreement on their size shows little, and it's their changes between members that test them. The runs have a frozen core, and on our test molecules r²SCAN's 2p shifts of Al, Si, P and S were on average 6 to 7% larger than all-electron PySCF's, by up to 0.6 eV, and some metals' were off by as large a share or more. A small shift whose initial- and final-state parts nearly cancel can be off by a larger one. A member with unlike atoms of an element gives the sort that its note names. Unless the quantity names an element, that atom can be of another element from one member to the next, as the one that binds comes first. Outside metals each face has its own zero, its vacuum level, so a change of binding energy between faces includes that of their potentials, and spectra wouldn't show it as it stands. Members can differ in their site and coverage, and their own records have the known errors."], "members": [{"member": "bare 4H-SiC(11-20)", "note": "2p3/2 of Cl in Cl3Si, bonded to Si, and to Si of the surface; counted from free SiCl4's Cl bonded to Si; its sort is unchecked against measurements", "r²SCAN": -0.61, "HSE06": -0.64, "PBEsol": -0.67}, {"member": "bare AlN(10-10)", "note": "2p3/2 of Cl in Cl3Si, bonded to Si, and to Al of the surface; counted from free SiCl4's Cl bonded to Si; its sort is unchecked against measurements", "r²SCAN": -1.22, "HSE06": -1.27, "PBEsol": -1.25}, {"member": "bare GaN(10-10)", "note": "2p3/2 of Cl in Cl3Si, bonded to Si, and to Ga of the surface; counted from free SiCl4's Cl bonded to Si; its sort is unchecked against measurements", "r²SCAN": -1.28, "HSE06": -1.32, "PBEsol": -1.31}], "agreement": {"margin": 0.1, "all methods": {"on_each_member's_sign": {"agree": 3, "disagree": 0}, "on_each_pair's_order": {"agree": 2, "disagree": 0, "too_close_to_tell": 1}}, "HSE06 against r²SCAN": {"on_each_member's_sign": {"agree": 3, "disagree": 0}, "on_each_pair's_order": {"agree": 2, "disagree": 0, "too_close_to_tell": 1}, "mean_difference": -0.04, "mean_absolute_difference_as_percent_of_the_mean_size": 3.9, "mean_absolute_difference_in_changes_between_members_as_percent_of_their_mean_size": 3.0}, "PBEsol against r²SCAN": {"on_each_member's_sign": {"agree": 3, "disagree": 0}, "on_each_pair's_order": {"agree": 2, "disagree": 0, "too_close_to_tell": 1}, "mean_difference": -0.04, "mean_absolute_difference_as_percent_of_the_mean_size": 3.9, "mean_absolute_difference_in_changes_between_members_as_percent_of_their_mean_size": 4.5}}}, {"quantity": "shift from the substrate's own line, of a surface atom that the species has changed, in eV", "methods_and_checks": ["Plane-wave PAW DFT in VASP 6.6.1, as the difference of total energies with and without a core hole, corrected on a surface for the hole's periodic images. Each functional takes the same structure, which r²SCAN+rVV10 in our DFT code relaxed, mostly from a learned potential's proposal. Each element's binding energies are tied to one measured line, so the functionals' agreement on their size shows little, and it's their changes between members that test them. The runs have a frozen core, and on our test molecules r²SCAN's 2p shifts of Al, Si, P and S were on average 6 to 7% larger than all-electron PySCF's, by up to 0.6 eV, and some metals' were off by as large a share or more. A small shift whose initial- and final-state parts nearly cancel can be off by a larger one. A member with unlike atoms of an element gives the sort that its note names. Unless the quantity names an element, that atom can be of another element from one member to the next, as the one that binds comes first. Outside metals each face has its own zero, its vacuum level, so a change of binding energy between faces includes that of their potentials, and spectra wouldn't show it as it stands. Members can differ in their site and coverage, and their own records have the known errors."], "members": [{"member": "bare 4H-SiC(11-20)", "note": "2p3/2 of surface Si bonded to 3 C, and to Cl of the species; its sort is unchecked against measurements", "r²SCAN": 0.31, "HSE06": 0.37, "PBEsol": 0.27}, {"member": "bare AlN(10-10)", "note": "2p3/2 of surface Al bonded to 3 N, and to Cl of the species; the mean of 1 at 0.44 and 1 at 1.20 in r²SCAN; its sort is unchecked against measurements", "r²SCAN": 0.82, "HSE06": 0.84, "PBEsol": 0.76}, {"member": "bare GaN(10-10)", "note": "2p3/2 of surface Ga bonded to 3 N, and to Cl of the species; its sort is unchecked against measurements", "r²SCAN": 0.43, "HSE06": 0.46, "PBEsol": 0.4}], "agreement": {"margin": 0.1, "all methods": {"on_each_member's_sign": {"agree": 3, "disagree": 0}, "on_each_pair's_order": {"agree": 2, "disagree": 0, "too_close_to_tell": 1}}, "HSE06 against r²SCAN": {"on_each_member's_sign": {"agree": 3, "disagree": 0}, "on_each_pair's_order": {"agree": 2, "disagree": 0, "too_close_to_tell": 1}, "mean_difference": 0.0367, "mean_absolute_difference_as_percent_of_the_mean_size": 7.1, "mean_absolute_difference_in_changes_between_members_as_percent_of_their_mean_size": 7.8}, "PBEsol against r²SCAN": {"on_each_member's_sign": {"agree": 3, "disagree": 0}, "on_each_pair's_order": {"agree": 3, "disagree": 0}, "mean_difference": -0.0433, "mean_absolute_difference_as_percent_of_the_mean_size": 8.3, "mean_absolute_difference_in_changes_between_members_as_percent_of_their_mean_size": 5.9}}}]}